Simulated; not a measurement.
{"formula": "Sr2Rh4PdSn3", "space_group": "P-4m2", "property": "orbital make-up of the electronic states", "method": {"name": "r²SCAN, with Löwdin's projections of the states", "program": "our DFT code", "known_error": "In our tests on 61 crystals, our DFT code and VASP agreed within 0.05 eV on a centre and 1 point on a share nine times in ten, but another choice of orbitals often changes a share by 10 to 60% of itself, and typically moves a centre by 0.1 eV, or by 0.3 for an early metal's d and 0.7 for a metal's p."}, "notes": ["Our DFT code projects the states on free atoms' orbitals, made orthogonal by Löwdin's method, and our own script averages over energy, so counts and shares are approximate.", "A shell's centre is the mean energy of the middle 80% of its filled states, over all its element's atoms, and its marks are the means around their 10% and 90% points. Its count includes its share of the bonds, so a formally empty shell has one too.", "Energies are from the Fermi level, and states are counted down to −12 eV, or −17 for Sn 5s and Sn 5p. A shell may have gaps between its marks, so its centre is a mean and needn't be a level. Weight in a distant band can pull a mark far out, and the centre too.", "Densities of states are of both spins, and are converged to about 5%, except beside narrow peaks and in dips. Those at the Fermi level are averaged over about 0.1 eV, so beside a steep edge they take in its tail.", "The rest of the states lies in shells that aren't named, such as most elements' outer s, or in no orbital, as between the atoms. Most metals' empty p shells aren't projected on, so their neighbours' counts and shares take in part of that weight.", "The empty d shell of Sr is projected on for the shares, and not for the counts.", "The d shell of Sr is wide enough to take in part of the neighbours' states, so its weight at the Fermi level can be too high.", "These states are calculated without spin–orbit coupling, which would split Sn 5p."], "structure": {"cell": {"a": 4.424, "c": 10.941}, "sites": [["Sr", "2g", 0, 0.5, 0.2546], ["Rh", "1a", 0, 0, 0], ["Rh", "1b", 0.5, 0.5, 0], ["Rh", "2g", 0, 0.5, 0.6336], ["Pd", "1c", 0.5, 0.5, 0.5], ["Sn", "1d", 0, 0, 0.5], ["Sn", "2g", 0, 0.5, 0.8728]], "relaxed_in": "r²SCAN", "starting_structure": "a calculated one from the Alexandria database"}, "values": {"filled_shells": {"Rh 4d": {"electrons_per_atom": 8.6, "centre_eV": -2.18, "lower_mark_eV": -3.8, "upper_mark_eV": -0.9}, "Pd 4d": {"electrons_per_atom": 9.3, "centre_eV": -2.75, "lower_mark_eV": -4.0, "upper_mark_eV": -0.8}, "Sn 5s": {"electrons_per_atom": 1.5, "centre_eV": -7.81, "lower_mark_eV": -8.7, "upper_mark_eV": -3.7}, "Sn 5p": {"electrons_per_atom": 2.8, "centre_eV": -3.03, "lower_mark_eV": -4.4, "upper_mark_eV": -0.7}}, "states_at_the_fermi_level_per_eV_per_atom": 0.4, "mean_states_per_eV_per_atom_in_ranges_from_the_fermi_level": {"−1.5 to 0 eV": 0.98, "−0.3 to 0 eV": 0.51, "0 to 0.3 eV": 0.43, "0 to 1.5 eV": 0.53}, "shares_at_the_fermi_level_percent": {"Rh 4d": 41, "Sn 5p": 23, "Sr 4d": 13, "Pd 4d": 12, "Sn 5s": 3, "the rest": 8}, "states_at_the_fermi_level_per_eV_per_atom_of_its_element": {"Sr 4d": 0.26, "Rh 4d": 0.41, "Pd 4d": 0.47, "Sn 5s": 0.041, "Sn 5p": 0.3}}, "ground_state": {"method": "r²SCAN", "program": "our DFT code", "energy_above_hull_meV_per_atom": 45, "magnetic_order": "none"}, "notes_on_the_results": {"notes": ["Within 1.5 eV of the Fermi level the density of states, per eV and atom and averaged over about 0.1 eV, is highest (1.56) at −1.30 eV. Within 1.5 eV of the Fermi level it is lowest (0.39) at −0.05 eV."]}, "run_times": {"this_property": ["Our DFT code, r²SCAN single point with density of states, 2 runs (10 atoms, 256 k-points, 1,350-point k-mesh for the density of states): 41 to 45 s each on 16 vCPUs (AMD EPYC).", "Of these, the runs added for the analysis of the shells (methods run: r²SCAN) used 12 vCPU-minutes.", "Of these, the runs added for the analysis of the Fermi level (methods run: r²SCAN) used 11 vCPU-minutes.", "A calculation may also rest on runs that weren't added for it."]}}